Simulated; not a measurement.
{"formula": "U2PuO6", "space_group": "Immm", "property": "magnetic ground state among collinear orders", "method": {"name": "r²SCAN+U (U = 1 eV on uranium)", "program": "dft", "known_error": "On oxides and halides of Ce and uranium we have tested it on only two measured magnets, which are too few to give its error."}, "notes": ["The moments are spins alone, and a site's is that within a sphere whose radius is about 0.4 of its atom's shortest bond.", "A label such as O1 counts that element's sites, in the structure's order.", "The values with spin–orbit coupling rest on a further run, with no atom moved and the spins started along c. All the others leave it out. A small change in an actinide's spin doesn't show that the coupling matters little.", "A partly filled 5f shell has several states in r²SCAN, and a calculation can end in one that is up to 0.1 eV per atom above the lowest, with another gap and another ranking of the magnetic orders.", "The moments on uranium and plutonium are the spins alone, without the orbital moment, which opposes the spin and is usually as large or larger. The real moments on uranium and plutonium, and their order, may be quite different, or they may vanish.", "r²SCAN puts the filled 5f levels of plutonium too high and the empty ones too low, so the real gap may be much wider than r²SCAN's, as it was by 1.5 to 2 eV in our tests of three dioxides."], "caution": "Some of these results are doubtful; see the notes after them.", "values": {"magnetic_order": "ferromagnetic", "kind_of_order_is_decided_in_this_method": true, "net_moment_μB_per_formula_unit": 8.0, "magnetisation_T": 0.77, "site_moments_μB": {"U": 1.64, "Pu": 3.83, "O1": -0.03, "O2": -0.03}, "with_spin_orbit": {"sizes_of_spin_moments_μB": {"U": 1.54, "Pu": 3.66}, "net_spin_moment_μB_per_formula_unit": 7.64}, "without_it_on_the_same_k_points": {"sizes_of_spin_moments_μB": {"U": 1.64, "Pu": 3.83}, "net_spin_moment_μB_per_formula_unit": 8.0}}, "structure": {"cell": {"a": 3.864, "b": 5.44, "c": 11.563}, "sites": [["U", "4i", 0, 0, 0.3339], ["Pu", "2a", 0, 0, 0], ["O", "4h", 0, 0.2507, 0.5], ["O", "8l", 0, 0.2511, 0.1671]], "relaxed_in": "r²SCAN+U (U = 1 eV on uranium)", "starting_structure": "a calculated one from the Alexandria database"}, "ground_state": {"method": "r²SCAN+U", "program": "dft", "energy_above_hull_meV_per_atom": 5}, "notes_on_the_results": {"notes": ["By their coarse meshes of k-points, the list's energies can be several meV off.", "This is the lowest state found from 17 collinear starts. The list's distances and energies, per U or Pu atom, are from rougher runs with fewer k-points, on the structure relaxed from parallel spins. With the two compared states relaxed and with the full k-points, the best other state lies 5.9 meV per U or Pu atom higher. The list leaves out further states, from +8.4 up.", "An order of the f orbitals strains the crystal by up to 1.7% and shifts atoms by up to 0.04 Å, which is averaged out in the structure that is given. Before that averaging, U has 8 O at 2.30 to 2.42 Å.", "The electrons with a U may settle in several states, and this is the lowest that a search found in this cell. The orbitals with a U have less symmetry than the starting structure, and the atoms were free to follow. An order of f orbitals can distort a crystal far more here than it really does."]}}